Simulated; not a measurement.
{"formula": "CuBO2", "space_group": "I-42d", "property": "point defect", "of": {"defect": "Ge on B's site"}, "method": {"name": "r²SCAN supercell at one k-point, searched from several starting structures in PBEsol, corrected for its size, and set against HSE06's band edges", "program": "VASP 6.6.1, with our DFT code for the band edges and the permittivity, and pydefect 0.10.1 for the correction"}, "notes": ["Charges from +1 to −1 were calculated, in a supercell of 104 atoms whose images lie 9.7 Å apart. There, at one mean-value k-point, away from Γ, VASP relaxed ten defect structures with PBEsol, and then, with r²SCAN, the best at each charge that the defect held. A relaxation stops, often at its first step in the second functional, once it is predicted to gain under 4 meV more in the first or 8 meV in the second, and that gain is counted. One that runs out of steps may have up to 50 meV left. The size correction (after Kumagai and Oba) uses a static permittivity of 9.9 to 11.2 by axis.", "The remaining notes are on the crystal's structure and ground state.", "r²SCAN binds monovalent Cu in oxides too weakly against divalent Cu and the metal, by about 0.1 eV for each Cu atom in our test against measurement. So it makes Cu₂O unstable against CuO and Cu, though the real one is stable.", "r²SCAN puts Cu's and Ag's filled d levels too high, so such a compound's gap is typically 0.8 to 1.5 eV too narrow, and can close."], "caution": "Some of these results are doubtful; see the notes after them.", "structure": {"cell": {"a": 4.326, "c": 6.856}, "sites": [["Cu", "4a", 0, 0, 0], ["B", "4b", 0, 0, 0.5], ["O", "8d", 0.3694, 0.25, 0.125]], "relaxed_in": "r²SCAN", "starting_structure": "a guess, made by putting other elements into a known structure and scaling its cell"}, "values": {"host_band_gap_eV": 2.9, "stable_charges": [-1], "further_charges_may_be_stable": true, "transition_levels": [], "formation_energy_with_fermi_level_at_valence_band_top_eV": {"-1": 4.37}, "formation_energy_with_fermi_level_in_mid_gap_eV": null, "growth_for_these_energies": {"favours_the_defect": "most", "chemical_potentials_from_elements_at_0_K_eV": {"Ge": -2.37, "B": -4.24}, "in_equilibrium_with": ["the phases into which the crystal would decompose, in its place", "elemental Cu", "solid CuB₂O₄ from the Materials Project", "solid GeO₂ from the Materials Project"]}}, "ground_state": {"method": "r²SCAN", "program": "our DFT code", "energy_above_hull_meV_per_atom": 232, "magnetic_order": "none"}, "notes_on_the_results": {"notes": ["Aligned by the mean electrostatic potential, HSE06's valence-band top lies 1.43 eV below r²SCAN's, and its conduction-band bottom 0.35 eV above r²SCAN's, whose gap is 1.12 eV with the supercell's settings. Unless it is said below, a deep level stays put while those edges move, so its depth changes by that edge's shift.", "At a charge of +1, it has 4 O at 1.78 Å, where B had 4 O at 1.49 Å. At a charge of −1, it has 3 O at 1.83 to 1.86 Å and 1 Cu at 2.20 Å, where B had 4 O at 1.49 Å (of which 1 O is now 2.37 Å away), and lies 0.8 Å off the site.", "These energies put the crystal 232 meV per atom above its competing phases of other formulas, so it is taken as level with them, which narrows the chemical potentials' range or fixes them.", "The following capture's numbers are only for information, and aren't settled, since the energy of one of its two charges isn't. At a charge of −1 the defect can capture a hole from the valence-band top, which frees 1.83 eV. The atoms then move, by 4.2 amu^½ Å in mass-weighted distance, and give 0.37 eV to phonons, so the emission peaks at 1.45 eV. Of that relaxation, 0.21 eV is the correction for the cell's size, mostly for the ions' polarisation beyond it. The motion and its forces are only those within the cell. By the forces that set off that motion, the phonons' mean energy is 36 meV, and so the Huang–Rhys factor is 10. That makes the band 0.27 eV wide at half its height in the cold, and 0.35 eV at 300 K. The two states' parabolas cross 1.4 eV up, which is the classical barrier to capture without light. Any error in HSE06's gap passes into these energies. This capture is at the level (0/−1), 1.83 eV above the valence-band top and 1.08 eV below the conduction-band bottom. That isn't among the levels above, since the state at a charge of 0 misses being stable by 0.04 eV where it comes nearest. In that state, with one unpaired electron and 59% of the atoms' spin on three Cu, one Ge and two O, it has 4 O at 1.83 to 1.99 Å, where B had 4 O at 1.49 Å, and lies 0.5 Å off the site.", "At a charge of +1, but for the move of the valence-band top to HSE06's, holes are bound hardly more deeply than in the perfect crystal, if at all, and may lie on the host. So that charge isn't counted. Whether a charge more positive than −1 is stable isn't known, since that turns on an energy that this method can't give.", "These numbers aren't settled, and are only for information. With the Fermi level at the valence-band top, the formation energy came out at 0.63 eV at a charge of +1 and 2.54 eV at 0. Counted from the valence-band top, the runs put the level (+1/−1) at 1.87 eV. In mid-gap the formation energy came out at 2.08 eV.", "O₂ is taken as no richer than at 1000 K and 1 bar, and all else is at 0 K. No growth is in equilibrium with so unstable a crystal. Its own atoms' chemical potentials are on average 0.23 eV higher than those that are used, and one element's may be many times that, which would shift the formation energies, but not the levels. The supercell's shape and volume were held, and the strain around this Ge reaches its images, so the formation energies may be too high or too low.", "Only the nearest neighbours are listed, so longer bonds may be left out. HSE06 often makes so wide a gap too narrow, by a few tenths of an eV or, in the widest, by over 2 eV, so levels may lie further from one edge or both than is given, and one just inside the true gap may be missed. The edges' error also passes into the formation energies of charged states, and of those with a shallow or localised carrier."], "on_the_method": {"known_error": "Twenty donors' levels were 0.15 eV from measured ones on average, but the seven deeper than 0.1 eV were 0.4 off and the worst 1.4; formation energies were 0.5 eV off for Schottky and Frenkel pairs, nearly all in halides, and a like calculation of neutral oxygen vacancies was 0.8 eV off."}}, "run_times": {"this_property": ["Our DFT code, r²SCAN single point (8 atoms, 128 k-points): 5 s on 4 vCPUs (AMD EPYC).", "Our DFT code, HSE06 single point with band energies (8 atoms, 245 k-points, bands at 1 k-point): 13 min on 16 vCPUs (AMD EPYC).", "Our DFT code, r²SCAN single point with band energies (8 atoms, 7×7×7 k-mesh, bands at 4 k-points): 8 s on 4 vCPUs (AMD EPYC).", "Our DFT code, r²SCAN DFPT Γ-point phonons, permittivity and Born charges with their ground state (8 atoms, 7×7×7 k-mesh, further k-points of its own for the field's response): 22 s on 16 vCPUs (AMD EPYC).", "pydefect, finite-size charge corrections, 10 runs: 2 to 4 s each on 4 vCPUs, summing to 23 s.", "Its runs, timed or not, include those on the perfect crystal, and any on an element, but not those behind its hull of competing phases."]}}